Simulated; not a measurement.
{"what": "Modifying a surface, as before an etch: added H, on bare TiN(100)", "coverage": "16 H atoms in the cell, which is 22.4 per nm², or 2 for each (1×1) cell of the unreconstructed face", "series": "The coverage changes, through 1, 2, 4, 6, 8, 12 and 16 in the cell.", "method": "Plane-wave PAW DFT in our DFT code, with a smooth cutoff centred on 570 eV, a shifted 4×4 mesh, a dipole correction, and Gaussian smearing of 0.2 eV, extrapolated to zero. Slabs and gases were relaxed in r²SCAN+rVV10. RPBE and rev-vdW-DF2 are single points on the r²SCAN+rVV10 structures and lattice, and of those only rev-vdW-DF2 has dispersion. The cell keeps the untreated lattice, so a modified layer can be strained. Energies have no zero-point, thermal or spin–orbit terms, and none is a barrier. Each slab's energy had a search for lower electronic states, spin-polarised ones included. Each gas is the lowest of a few shapes, in each functional's own lowest spin, which needn't be the measured ground state.", "starting_surface": "Ti₃₂N₃₂, over 71.4 Å². The slab was cut from the bulk crystal, with 4 atomic layers. The lowest 2 are held at the bulk's places.", "search": "Basin hopping with short anneals, on the learned potentials PET-MAD-XS and PET-MAD-S (1.6), which have no spin, tried 20,358 structures, with the added atoms on the surface, in its bonds and beneath it. From the lowest, 200 more were tried on another learned potential. The lowest structures on like materials and with other added elements were also tried here, first on a learned potential. The surface's own atoms could move, but none was added or lost. A structure didn't count if a molecule had come off (but for a hydride that hydrogen bonds hold), if two like added atoms had bonded, if one lay among the held atoms, or if it stood over 6 Å above the starting top. DFT calculated 20 of them and relaxed 4, with PET-MAD-S choosing the optimiser's steps. DFT ranked them without spin, apart from the few that had a search for lower states. The lowest in this cell needn't be the real surface's form, nor one that it can reach.", "known_errors": "This surface's values haven't been checked against measurements. On elemental metals, r²SCAN+rVV10 overbound 14 measured adatoms by a mean 12% of their bonds (0.41 eV), and RPBE erred by 5%. Against nine measured enthalpies of reactions among main-group gases, the bare electronic energies were off by a mean 2% (0.16 eV) in r²SCAN+rVV10, 8% in RPBE, 5% in rev-vdW-DF2 and 2% in HSE06. Against four of tungsten's fluorides, which also lack spin–orbit coupling, r²SCAN+rVV10 overbound by a mean 7% (0.9 eV). Removal energies haven't been checked against measurements, and aren't etch rates. They can jump by several eV between coverages, with how well the hole heals. Of about 1,600 whose remaining atoms another calculation also reached, a fifth were over 10% lower with the rest in its lowest known form. RPBE's removal energies can be far below the others'. In one test each on Si, TiN and HfO₂, relaxing the slabs in RPBE at its own volume raised them by 1, 5 and 19% (up to 0.65 eV), which closed under a fifth of that difference. A second search, twice as hard and from another seed, ended over 0.05 eV a cell above or below the first in 3 of 78 plain overlayers, and in 33 of 76 rebuilt layers. Those 33 differed by a median 3% of the mean reaction energy (0.04 eV), and four by over 10%. On the same structures and one k-point, VASP differed from our DFT code by a mean 0.7% in both 173 reaction energies (0.01 eV) and 100 removal energies (0.03 eV). Lower structures can still have been missed. A rebuilt layer's shift of levels depends on the structure that its search ended in, which all the methods share. In 76 such layers a second search moved it by a mean 22% (0.24 eV) in r²SCAN+rVV10, and by up to 2 eV, with a change of sign. It moved 78 plain overlayers' shifts by a mean 4%, and seven of those by 0.05 to 0.5 eV. We relaxed six structures on this face again in r²SCAN+rVV10, on a slab with two more free layers. That raised their mean reaction energies by 1 to 5% (0.05 to 0.13 eV), and moved their changes of the work function by at most 4%.", "lowest_structure_in_r²SCAN+rVV10": "Back bonds broken in the cell: 12. Added atoms that lie beneath a neighbour, other than H on N, O or a halogen: 0. Formed, and still on the surface: 3 NH₃ (3 bonded to an atom of the surface).", "reaction_energies_eV (negative is downhill)": [{"reaction": "1/2 H₂(g) → H(surface)", "mean_from_the_starting_surface": {"r²SCAN+rVV10": 0.03, "RPBE": 0.12, "rev-vdW-DF2": 0.06}, "methods_on_its_sign": "too near zero to tell", "mean_from_12_to_16_in_the_cell": {"r²SCAN+rVV10": 0.11, "RPBE": 0.14, "rev-vdW-DF2": 0.1}}, {"reaction": "H(g) → H(surface)", "mean_from_the_starting_surface": {"r²SCAN+rVV10": -2.3, "RPBE": -2.16, "rev-vdW-DF2": -2.37}, "methods_on_its_sign": "they agree"}], "taking_off_an_atom": {"about": "The energy to take one atom of the surface into the gas, alone or with ligands from within 5 Å. PET-MAD-S ranked up to 12 unlike atoms that have enough within that reach, mostly with only their own and the nearest others, and DFT relaxed what the easiest of those left behind. That had no further search, so each value is an upper bound on its reaction's energy in this cell. A lone atom was taken from a modified site. Bonds and moves are net changes, since a like atom can drop into the hole. Only these products were tried.", "from_this_surface": [{"leaves_as": "TiH(g)", "its_unpaired_electrons_in_r²SCAN+rVV10": 3, "energy_eV": {"r²SCAN+rVV10": 6.73, "RPBE": 5.94, "rev-vdW-DF2": 7.14}, "methods_on_the_sign": "they agree", "bonds_cut": {"Ti–N": 3, "Ti–H": 3, "Ti–Ti": 1}, "its_ligands": "It had 1 of its 1 ligand already.", "atoms_tried": 6, "largest_move_of_the_rest_Å": 0.84}, {"leaves_as": "NH₃(g)", "its_unpaired_electrons_in_r²SCAN+rVV10": 0, "energy_eV": {"r²SCAN+rVV10": 1.19, "RPBE": 0.54, "rev-vdW-DF2": 1.08}, "methods_on_the_sign": "they agree", "bonds_cut": {"Ti–N": 1}, "net_bonds_gained_by_the_rest": {"Ti–H": 1}, "its_ligands": "It had 3 of its 3 ligands already.", "atoms_tried": 8, "largest_move_of_the_rest_Å": 1.29}], "from_the_starting_surface": [{"leaves_as": "Ti(g)", "its_unpaired_electrons_in_r²SCAN+rVV10": 4, "energy_eV": {"r²SCAN+rVV10": 8.52, "RPBE": 8.07, "rev-vdW-DF2": 9.17}, "methods_on_the_sign": "they agree", "bonds_cut": {"Ti–N": 5}, "atoms_tried": 1, "largest_move_of_the_rest_Å": 0.13}]}, "the_modified_layer": {"about": "All in r²SCAN+rVV10, as means over each group. For the surface's own atoms, two numbers are the values before and after the modification. Bonds are judged by distance. A back bond joins two of the starting surface's atoms, other than H and terminal groups, and counts as broken once it's 25% longer or another atom has gone into it. ICOHP (more negative for a stronger covalent bond, and not a bond energy) and the bond order ICOBI come from our DFT code's own, still provisional projection, and compare only between bonds of the same elements. Bader's charges are left out where their basins are in doubt. Löwdin's depend on the projection, and show only trends.", "added_atoms": [{"atoms": "9 H, bonded to 1 N", "height_over_those_Å": 0.32, "Bader_charge_e": 0.4, "Löwdin_charge_e": 0.32, "H–N": {"length_Å": 1.021, "ICOHP_eV": -8.85, "ICOBI": 0.84}}, {"atoms": "3 H, bonded to 5 Ti", "height_over_those_Å": 0.25, "Bader_charge_e": -0.71, "Löwdin_charge_e": -0.29, "H–Ti": {"length_Å": 2.143, "range_Å": [1.88, 2.29], "ICOHP_eV": -1.07, "ICOBI": 0.15}}, {"atoms": "2 H, bonded to 2 Ti", "height_over_those_Å": 1.14, "Bader_charge_e": -0.6, "Löwdin_charge_e": -0.33, "H–Ti": {"length_Å": 1.924, "range_Å": [1.83, 1.97], "ICOHP_eV": -2.06, "ICOBI": 0.37}}, {"atoms": "2 H, bonded to 1 Ti", "height_over_those_Å": 1.85, "Bader_charge_e": -0.6, "Löwdin_charge_e": -0.42, "H–Ti": {"length_Å": 1.87, "ICOHP_eV": -2.65, "ICOBI": 0.49}}], "lowest_and_highest_added_atom_over_the_starting_top_Å": [-0.32, 2.86], "mean_distance_to_the_nearest_like_added_atom_Å": {"H": 1.79}, "the_surface's_atoms": [{"atoms": "3 lifted N, bonded to 3 H of the added atoms", "rise_Å": 2.17, "Bader_charge_e": [-1.78, -1.19], "change_of_Löwdin_charge_e": 0.2, "back_bonds_an_atom": {"before": 5.0, "kept": 1.0, "broken": 4.0}, "kept_back_bonds": {"to": "Ti", "length_Å": [2.117, 2.239], "ICOHP_eV": [-3.4, -2.57], "ICOBI": [0.551, 0.361]}}, {"atoms": "5 Ti, bonded to 1 H of the added atoms", "rise_Å": 0.0, "Bader_charge_e": [1.8, 1.75], "change_of_Löwdin_charge_e": -0.07, "back_bonds_an_atom": {"before": 5.6, "kept": 5.0, "broken": 0.6}, "kept_back_bonds": {"to": "N", "length_Å": [2.103, 2.11], "ICOHP_eV": [-3.28, -3.25], "ICOBI": [0.487, 0.473]}}, {"atoms": "2 Ti, bonded to 2 H of the added atoms", "rise_Å": 0.1, "Bader_charge_e": [1.84, 1.76], "change_of_Löwdin_charge_e": -0.11, "back_bonds_an_atom": {"before": 5.0, "kept": 4.0, "broken": 1.0}, "kept_back_bonds": {"to": "N", "length_Å": [2.086, 2.09], "ICOHP_eV": [-3.55, -3.43], "ICOBI": [0.585, 0.533]}}, {"atoms": "4 Ti, bonded to 3 H of the added atoms", "rise_Å": 0.07, "Bader_charge_e": [1.84, 1.68], "change_of_Löwdin_charge_e": -0.13, "back_bonds_an_atom": {"before": 5.0, "kept": 3.2, "broken": 1.8, "new": {"Ti": 1.0}}, "kept_back_bonds": {"to": "N", "length_Å": [2.079, 2.067], "ICOHP_eV": [-3.58, -3.69], "ICOBI": [0.592, 0.601]}}], "broken_back_bonds_in_the_cell": 12}, "levels_eV": {"work_function_before_and_after": {"r²SCAN+rVV10": [2.8, 2.48], "RPBE": [2.63, 2.42], "rev-vdW-DF2": [3.19, 2.79]}, "its_change": {"r²SCAN+rVV10": -0.32, "RPBE": -0.22, "rev-vdW-DF2": -0.4}}, "other_structures": {"others_that_r²SCAN+rVV10_relaxed_to_within_0.01_to_0.2_eV_a_cell": 0}, "structure": {"about": "Relaxed in r²SCAN+rVV10, in Cartesian Å, and without its 32 deepest atoms.", "cell": [[8.449, 0.0, 0.0], [0.0, 8.449, 0.0], [0.0, 0.0, 26.0]], "added": ["H 2.30 5.99 11.25", "H 6.55 5.72 11.11", "H 6.13 2.77 11.09", "H 7.07 1.43 10.82", "H 5.62 7.07 10.81", "H 1.39 7.32 10.81", "H 3.04 7.41 10.75", "H 5.43 1.32 10.65", "H 7.25 7.16 10.62", "H 8.42 8.33 10.18", "H 4.27 0.12 10.17", "H 3.20 3.19 9.46", "H 0.94 5.16 9.41", "H 8.33 6.47 8.17", "H 4.34 2.00 8.14", "H 2.13 4.21 8.06"], "others": ["N 2.24 6.78 10.62", "N 6.44 6.54 10.52", "N 6.24 1.94 10.52", "Ti 2.12 6.38 8.42", "N 0.06 2.17 8.40", "N 4.17 6.28 8.39", "N 6.33 4.22 8.38", "N 2.12 0.02 8.33", "Ti 0.00 0.15 8.33", "N 6.34 0.00 8.32", "Ti 4.24 8.32 8.32", "Ti 6.21 6.34 8.30", "Ti 6.46 2.10 8.30", "Ti 2.11 2.07 8.27", "Ti 4.28 4.25 8.25", "Ti 8.37 4.18 8.24", "N 2.12 2.11 6.25", "N 2.11 6.34 6.25", "N 4.23 4.22 6.24", "N 0.00 0.00 6.24", "N 6.33 6.34 6.24", "Ti 2.11 8.42 6.23", "N 4.22 8.44 6.23", "N 8.44 4.23 6.23", "Ti 6.34 8.44 6.23", "N 6.34 2.11 6.23", "Ti 4.19 6.34 6.22", "Ti 6.33 4.23 6.21", "Ti 0.01 2.11 6.21", "Ti 2.11 4.25 6.18", "Ti 0.02 6.35 6.17", "Ti 4.23 2.10 6.17"]}, "run_times": ["r²SCAN+rVV10 relaxation of the starting surface in our DFT code, with other functionals' single points (64 atoms): 906 s on 16 vCPUs (AMD EPYC).", "r²SCAN+rVV10 relaxations of a gas in our DFT code, with other functionals' single points, 5 runs (1 to 4 atoms): 29 to 7,010 s each on 8 vCPUs (AMD EPYC, Intel Xeon).", "relaxations with the treatment undone, on the learned potential PET-MAD-S (1.6): 21 s on 32 vCPUs (Intel Xeon 6975P-C).", "r²SCAN+rVV10 relaxations of the surfaces that products leave behind, in our DFT code, with other functionals' single points, 3 runs (63 to 78 atoms): 399 to 1,682 s each on 32 vCPUs (AMD EPYC, AMD EPYC 9755, Intel Xeon 6975P-C).", "basin hopping on the learned potentials PET-MAD-XS and PET-MAD-S (1.6), 2 runs (80 atoms): 1,978 to 2,352 s each on 16 vCPUs (AMD EPYC).", "random changes to structures, with no calculation: 8 s on 4 vCPUs (Intel Xeon).", "relaxations with a learned potential, and not DFT, 5 runs (80 atoms): 1 to 42 s each on one shared H100.", "r²SCAN+rVV10 relaxations of a coverage's candidates in our DFT code, with other functionals' single points (80 atoms): 1,900 s on 32 vCPUs (Intel Xeon 6975P-C)."]}